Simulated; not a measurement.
{"formula": "Tl3(SeO4)2", "space_group": "R-3m", "property": "electric field gradients and quadrupole couplings", "method": {"name": "r²SCAN+rVV10", "program": "dft", "known_error": "In our tests on 74 crystals, 83 quadrupole couplings of various elements lay typically 10% from the measured ones, and within 25% four times in five, though small ones can be far off."}, "notes": ["The gradients are for atoms at rest. Vzz is the tensor's principal value of largest size. A coupling is the size of eQVzz/h, for the isotope's tabulated quadrupole moment Q (Stone, IAEA, INDC(NDS)-0833, 2021). A site's number counts its element's sites in the structure's order.", "Spin–orbit coupling is left out, which can move the gradients at and beside Tl. In our tests it moved some heavy elements' by next to nothing, and Bi's in Bi₂Se₃ by over half.", "We haven't compared a gradient at Tl1 and Tl2 with measurement, so the known error doesn't cover it."], "caution": "Some of these results are doubtful; see the notes after them.", "values": {"sites": {"Tl1": {"Vzz_1e21_V_per_m2": -12.0, "asymmetry": 0.0}, "Tl2": {"Vzz_1e21_V_per_m2": -5.78, "asymmetry": 0.0}, "Se": {"Vzz_1e21_V_per_m2": -2.27, "asymmetry": 0.0}, "O1": {"Vzz_1e21_V_per_m2": 17.7, "asymmetry": 0.0, "Vzz_axis": "along c (towards a neighbouring Se)", "isotope": "17O", "quadrupole_coupling_size_MHz": 10.9, "highest_NQR_line_MHz": 3.28}, "O2": {"Vzz_1e21_V_per_m2": 16.1, "asymmetry": 0.3, "Vzz_axis": "towards a neighbouring Se", "isotope": "17O", "quadrupole_coupling_size_MHz": 9.96, "highest_NQR_line_MHz": 2.94}}}, "structure": {"cell": {"a": 5.726, "c": 21.71}, "sites": [["Tl", "3a", 0, 0, 0], ["Tl", "6c", 0, 0, 0.1993], ["Se", "6c", 0, 0, 0.393], ["O", "6c", 0, 0, 0.3179], ["O", "18h", 0.1573, 0.8427, 0.5807]], "relaxed_in": "r²SCAN+rVV10", "starting_structure": "a calculated one from the Alexandria database"}, "ground_state": {"method": "r²SCAN+rVV10", "program": "dft", "energy_above_hull_meV_per_atom": 12, "magnetic_order": "none"}, "notes_on_the_results": {"notes": ["By Löwdin's projections, O1's p orbital along the axis of Vzz holds 1.35 electrons, and the two across it 1.80 each on average; O2's p orbital along the axis of Vzz holds 1.36 electrons, and the two across it 1.76 each on average. These counts move charge from anions to cations, so they compare only between sites with like neighbours, and to about 0.03 electron. In our tests such counts followed large changes of a gradient, but not always those of about 10%.", "At Tl1, Tl2 and Se, a coarser mesh of k-points may change the gradient by up to a quarter, or by 0.04 × 10²¹ V/m² where it is small."]}, "run_times": {"this_property": ["r²SCAN+rVV10 single point with electric field gradients, 2 runs (13 atoms): 10 s (500 k-points) and 19 s (1,323 k-points) on 16 vCPUs (Intel Xeon).", "r²SCAN+rVV10 single point (13 atoms, 500 k-points): 13 s on 16 vCPUs (Intel Xeon).", "Together these used 11 vCPU-minutes."]}}